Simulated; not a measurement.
{"formula": "NiCu5Zn", "space_group": "Cm", "property": "relaxed structure and formation energy", "method": {"name": "r²SCAN", "program": "dft", "known_error": "On alloys and other crystals with few anions or none in our tests, it missed measured formation enthalpies by 0.05 eV per atom and volumes by 1.5% on average. Its competing phases and elements may have used any of our builds. Put on one zero, their energies agreed within 0.13 meV per atom in nine of ten, but about one magnetic run in fifty ended in another state."}, "notes": ["A learned potential took the relaxation's first steps, and DFT finished it. No distortion of lower symmetry was looked for, except any that an order of spins or orbitals brings, so the crystal may be unstable against one.", "The hull is built from a list of measured and predicted phases of these elements, in the same method. Most of those were relaxed by a learned potential and then loosely by DFT, which in a few left the potential's cell as it was.", "In our tests the cohesive energies of 22 transition metals missed by 0.4 eV per atom on average, and a compound carries its elements' errors in proportion.", "The states at the Fermi level are averaged over about 0.1 eV.", "A label such as Cu1 counts that element's sites, in the structure's order.", "The formation energy is relative to ferromagnetic fcc Ni, fcc Cu and hcp Zn.", "Our list of phases has no other structure of this formula, so none was compared."], "structure": {"cell": {"a": 7.978, "b": 3.617, "c": 5.64, "beta": 98.17}, "sites": [["Ni", "2a", 0, 0, 0], ["Cu", "2a", 0.1426, 0, 0.4244], ["Cu", "2a", 0.2848, 0, 0.861], ["Cu", "2a", 0.4306, 0, 0.2797], ["Cu", "2a", 0.5716, 0, 0.7192], ["Cu", "2a", 0.7144, 0, 0.1417], ["Zn", "2a", 0.8589, 0, 0.5747]], "relaxed_in": "r²SCAN", "before_relaxation": {"source": "a calculated one from the Alexandria database", "space_group": "Cm", "cell": {"a": 8.193, "b": 3.625, "c": 5.713, "beta": 97.44}, "sites": [["Ni", "2a", 0, 0, 0], ["Cu", "2a", 0.1424, 0, 0.4241], ["Cu", "2a", 0.2845, 0, 0.861], ["Cu", "2a", 0.4304, 0, 0.2789], ["Cu", "2a", 0.5717, 0, 0.7195], ["Cu", "2a", 0.7142, 0, 0.1415], ["Zn", "2a", 0.8591, 0, 0.5747]]}}, "values": {"formation_energy_eV_per_atom": -0.033, "energy_above_hull_meV_per_atom": 40, "cohesive_energy_eV_per_atom": 3.69, "band_gap_eV": 0.0, "states_at_fermi_level_per_eV_per_atom": 0.37, "unenhanced_sommerfeld_coefficient_mJ_per_K2_per_mol_of_atoms": 0.86, "density_g_per_cm3": 9.11, "volume_Å3_per_atom": 11.51, "magnetic_order": "none", "dimensions_of_bonding": 3, "is_polar": true, "nearest_neighbours_Å": {"Cu–Cu": 2.48, "Ni–Cu": 2.5, "Ni–Zn": 2.5}, "neighbours": {"Ni": "11 Cu at 2.50 to 2.54 Å and 1 Zn at 2.50 Å [cuboctahedron]", "Cu1": "1 Ni at 2.50 Å, 3 Zn (1 at 2.53 and 2 at 2.56 Å) and 8 Cu at 2.53 to 2.57 Å [cuboctahedron]", "Cu2": "7 Cu at 2.48 to 2.56 Å, 3 Ni (1 at 2.51 and 2 at 2.54 Å) and 2 Zn at 2.55 Å [cuboctahedron]", "Cu3": "8 Cu at 2.48 to 2.57 Å, 2 Ni at 2.51 Å and 2 Zn at 2.58 Å [cuboctahedron]", "Cu4": "7 Cu (1 at 2.49, 3 at 2.53 and 3 at 2.57 Å), 2 Ni at 2.52 Å and 3 Zn (2 at 2.53 and 1 at 2.54 Å) [cuboctahedron]", "Cu5": "8 Cu at 2.49 to 2.54 Å, 3 Ni (1 at 2.52 and 2 at 2.54 Å) and 1 Zn at 2.55 Å [cuboctahedron]", "Zn": "1 Ni at 2.50 Å and 11 Cu at 2.53 to 2.58 Å [cuboctahedron]"}, "shortest_distances_of_other_pairs_Å": {"Ni–Ni": 3.62, "Zn–Zn": 3.62}, "lowest_mixture_of_other_formulas": [{"formula": "Cu", "share_of_atoms": 0.714}, {"formula": "NiZn", "space_group": "P4/mmm", "share_of_atoms": 0.286, "formation_energy_eV_per_atom": -0.254, "structure_is_from": "the Materials Project"}], "energy_above_that_mixture_meV_per_atom": 40}, "notes_on_the_results": {"notes": ["No lower state came from starting with parallel or opposed spins."]}, "run_times": {"relaxation_and_ground_state": ["The learned potential PET-OMat, first guess at the structure, which DFT may not use (7 atoms): 12 s on 4 vCPUs (AMD EPYC).", "r²SCAN single point, 8 runs (7 atoms): from 17 s (400 k-points, light settings) to 31 s (400 k-points, spin-polarised, light settings) on 4 vCPUs (AMD EPYC), summing to 3.0 min.", "r²SCAN single point, 5 runs: from 20 s (7 atoms, 1,280 k-points) to 39 s (14 atoms, 240 k-points, spin-polarised, light settings) on 16 vCPUs (AMD EPYC), summing to 2.1 min.", "r²SCAN relaxation, 2 runs (7 atoms): 14 s (480 k-points, 6 steps) and 27 s (1,280 k-points, 5 steps) on 16 vCPUs (AMD EPYC).", "r²SCAN single point with band energies (7 atoms, 576 k-points, bands at 798 k-points): 25 s on 16 vCPUs (AMD EPYC).", "Together these used 64 vCPU-minutes."]}}